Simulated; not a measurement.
{"formula": "LaFe4Al8", "space_group": "I4/mmm", "property": "surface energy and work function", "of": {"face": "(1 0 1)", "terminations": ["LaFe2Al2, with Al at 1.18 Å beneath it as cut", "Al, with Al at 0.33 Å and Fe2Al2 at 1.00 Å beneath it as cut"]}, "method": {"name": "r²SCAN on a slab", "program": "dft", "known_error": "In our r²SCAN tests on four faces of Fe and Ni, work functions were 0.25 to 1.0 eV too low, and Fe's mean surface energy matched measurement; other magnets' are untested."}, "notes": ["The slab was started in the crystal's magnetic order, and no other was tried at the face.", "The surface stress is rough: in our test on one face of a metal, it went from 0.8 to 1.9 N/m with the mesh and the thickness.", "The moments are sizes, for each element's outermost atoms, however deep those lie. Each is within a sphere whose radius is about 0.4 of its atom's shortest bond, so a change in that bond at the face changes the value by that alone.", "The cut breaks 22.0 Al–Al (2.71 to 3.16 Å), 17.6 Fe–Al (2.56 to 2.70 Å), 11.0 La–Al (3.08 to 3.23 Å), 4.4 Fe–Fe (2.51 Å) and 4.4 La–Fe (3.39 Å) bonds per nm², for the two new faces together.", "The slab's two sides differ, so its energy and stress are their means, and any pair of numbers is in the order of the terminations.", "The slab is bare and stoichiometric. A learned potential (PET-OMat) chose its cut and starting positions, from which r²SCAN relaxed it, with its middle held. A reconstruction may have been missed, and no other thickness was tried.", "The remaining notes are on the crystal's structure and ground state.", "r²SCAN can give a metal moments that are too large, or that the real one lacks, and can choose the wrong order."], "values": {"mean_surface_energy_J_per_m2": 1.68, "work_function_eV": [3.38, 4.34], "mean_tensile_surface_stress_averaged_over_directions_N_per_m": 1.1, "outer_atoms_move_out_from_slab_middle_A": [{"Fe": -0.11, "La": 0.21, "Al": -0.08}, {"Al": -0.14}], "moment_within_spheres_of_topmost_atoms_μB": [{"Fe": 2.72}, {"Fe": 2.36}], "their_moment_within_spheres_in_the_crystal_μB": [{"Fe": 2.22}, {"Fe": 2.22}]}, "structure": {"cell": {"a": 8.901, "c": 5.015}, "sites": [["La", "2a", 0, 0, 0], ["Fe", "8f", 0.25, 0.25, 0.25], ["Al", "8i", 0.3468, 0, 0], ["Al", "8j", 0.2712, 0.5, 0]], "relaxed_in": "r²SCAN", "starting_structure": "a calculated one from the Materials Project", "slab": {"atoms": 78, "thickness_A": 13.1, "surface_cell": {"a": 8.89, "b": 10.22, "gamma": 90.0}}}, "ground_state": {"method": "r²SCAN", "program": "dft", "energy_above_hull_meV_per_atom": 0, "magnetic_order": "antiferromagnetic"}, "notes_on_the_results": {"notes": ["Another cut of this face gives 1.66 J/m², as the mean of its two sides."]}, "run_times": {"this_property": ["The learned potential PET-OMat, first guess at the structure, which DFT may not use (26 atoms): 8 s on 4 vCPUs (AMD EPYC).", "The learned potential PET-OMat, screening and relaxations of candidate slabs, 4 runs: from 50 s (at most 96 atoms, 1 face) to 3.0 min (at most 183 atoms, 6 faces) on 16 vCPUs (AMD EPYC), summing to 6.6 min.", "r²SCAN relaxation in a fixed cell, 5 runs (spin-polarised, cell with vacuum): from 3.1 min (52 atoms, 24 k-points, 6 steps) to 6.3 min (78 atoms, 20 k-points, 5 steps) on 16 vCPUs (AMD EPYC), summing to 25 min.", "r²SCAN single point, 8 runs (spin-polarised): from 47 s (26 atoms, 616 k-points) to 4.3 min (52 atoms, 55 k-points, cell with vacuum) on 16 vCPUs (AMD EPYC), summing to 22 min.", "Together these used 14 vCPU-hours.", "These runs were for 5 cuts of its faces together."]}}